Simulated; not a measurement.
{"formula": "MgZn2Te3", "space_group": "Cc", "property": "Seebeck coefficient against doping and temperature", "of": {"carriers": "holes"}, "method": {"name": "Boltzmann equation at a constant relaxation time, on HSE06's bands with spin–orbit coupling, as our own script fitted them to its levels and r²SCAN's", "program": "The DFT code and BoltzTraP2 26.3.1"}, "notes": ["BoltzTraP2 interpolated the bands from 206 k-points that symmetry leaves distinct, and misses further points near the edges by about 1 meV.", "Each mass is that of one parabolic band with as many holes and the same conductivity or Seebeck coefficient.", "The values without an axis are for grains of all orientations side by side. In so low a symmetry the axes are the conductivity's principal ones, which are found anew at each doping and temperature.", "While one sign of carrier conducts, the coefficient depends on how the relaxation time changes with energy, and not on its length. The second set of values has scattering in proportion to the density of states, which in doped crystals missed measurements by more, nearly always falling short, and sometimes had the wrong sign.", "The highest power factor is sought among the dopings of 10¹⁷ to 10²¹ per cm³ that give the coefficient the carriers' own sign, and leave the Fermi level within 0.5 eV of the gap.", "Doping only moves the Fermi level in the static crystal's bands, which is crude at 10²¹ per cm³. Phonon drag and polarons are left out, and whether the crystal can be so doped or so heated isn't calculated.", "The remaining notes are on the crystal's structure and ground state.", "The gap in r²SCAN+rVV10 is typically 20 to 30% too narrow, by our tests.", "With spin–orbit coupling a gap in r²SCAN+rVV10 is usually too narrow, so it needn't be nearer the real one than the gap without."], "caution": "Some of these results are doubtful; see the notes after them.", "values": {"net_doping_per_cm3": [1e+18, 1e+19, 1e+20, 1e+21], "seebeck_coefficient_microvolt_per_K": {"300 K": [480, 286, 117, 32], "600 K": [576, 378, 192, 61], "900 K": [632, 434, 242, 87]}, "seebeck_coefficient_with_scattering_by_density_of_states_microvolt_per_K": {"300 K": [412, 225, 78, 12], "600 K": [515, 319, 140, 24], "900 K": [570, 373, 184, 38]}, "seebeck_coefficient_by_axis_microvolt_per_K": {"best conducting": {"300 K": [470, 278, 114, 33], "600 K": [571, 374, 190, 62], "900 K": [630, 432, 241, 90]}, "second": {"300 K": [484, 288, 117, 32], "600 K": [576, 379, 191, 63], "900 K": [630, 433, 240, 87]}, "third": {"300 K": [488, 292, 119, 30], "600 K": [580, 383, 195, 58], "900 K": [635, 438, 245, 82]}}, "conductivity_over_relaxation_time_1e18_per_ohm_m_s": {"300 K": [0.048, 0.48, 4.7, 39], "600 K": [0.046, 0.46, 4.5, 38], "900 K": [0.043, 0.43, 4.2, 36]}, "conductivity_over_relaxation_time_by_axis_1e18_per_ohm_m_s": {"best conducting": {"300 K": [0.054, 0.53, 4.9, 40], "600 K": [0.049, 0.49, 4.7, 39], "900 K": [0.045, 0.45, 4.4, 37]}, "second": {"300 K": [0.047, 0.47, 4.7, 38], "600 K": [0.046, 0.46, 4.5, 37], "900 K": [0.043, 0.43, 4.2, 35]}, "third": {"300 K": [0.044, 0.44, 4.4, 38], "600 K": [0.043, 0.43, 4.3, 37], "900 K": [0.042, 0.42, 4.1, 35]}}, "fermi_level_below_the_valence_band_top_eV": {"300 K": [-0.07, -0.01, 0.08, 0.35], "600 K": [-0.21, -0.09, 0.05, 0.34], "900 K": [-0.37, -0.19, 0.01, 0.32]}, "conductivity_mass_in_electron_masses": {"300 K": [0.58, 0.58, 0.6, 0.73], "600 K": [0.61, 0.61, 0.63, 0.75], "900 K": [0.65, 0.65, 0.66, 0.79]}, "seebeck_mass_in_electron_masses": {"300 K": [0.9, 0.91, 0.94, 1.1], "600 K": [0.94, 0.95, 0.96, 1.0], "900 K": [0.97, 0.97, 0.99, 1.0]}, "highest_power_factor_over_relaxation_time_1e10_W_per_m_K2_s": {"300 K": 6.4, "600 K": 18, "900 K": 32}, "doping_at_that_power_factor_per_cm3": {"300 K": 9e+19, "600 K": 2e+20, "900 K": 4e+20}, "seebeck_coefficient_at_that_power_factor_microvolt_per_K": {"300 K": 126, "600 K": 132, "900 K": 141}, "gap_of_these_bands_eV": 2.3}, "structure": {"cell": {"a": 7.594, "b": 13.187, "c": 7.57, "beta": 109.24}, "sites": [["Mg", "4a", 0, 0.0854, 0], ["Zn", "4a", 0.0005, 0.2537, 0.4993], ["Zn", "4a", 0.0011, 0.417, -0.0005], ["Te", "4a", 0.3681, 0.4094, 0.1139], ["Te", "4a", 0.3702, 0.2424, 0.6284], ["Te", "4a", 0.3875, 0.082, 0.1295]], "relaxed_in": "r²SCAN+rVV10", "starting_structure": "a calculated one from the Alexandria database"}, "ground_state": {"method": "r²SCAN+rVV10", "program": "dft", "energy_above_hull_meV_per_atom": 15, "magnetic_order": "none"}, "notes_on_the_results": {"notes": ["The bands are r²SCAN's, corrected by a fit to HSE06's own levels at 38 k-points. Near the edges the fit misses a point that is left out of it by about 2 meV, on average.", "The bands have a gap of 2.30 eV, against a gap of 1.95 eV in r²SCAN with spin–orbit coupling.", "Within 0.3 eV of their top, the valence bands have maxima at Γ (one valley, shared by 2 bands)."], "on_the_method": {"known_error": "In our only tests with gaps over 1 eV in r²SCAN, on three oxides and TiCoSb, whose gaps reach 2.2 eV, it fell short of all 14 measured coefficients, typically by a third."}}, "run_times": {"this_property": ["r²SCAN single point, 2 runs (12 atoms): 14 s (3×3×3 k-mesh) and 23 s (5×5×5 k-mesh) on 4 vCPUs.", "r²SCAN single point with band energies, 2 runs (12 atoms, 3×3×3 k-mesh): 13 s (bands at 5 k-points) and 28 s (bands at 68 k-points) on 4 vCPUs.", "r²SCAN+SOC single point with band energies, 7 runs (12 atoms, 3×3×3 k-mesh): from 19 s (bands at 5 k-points) to 85 s (bands at 77 k-points) on 16 vCPUs (AMD EPYC), summing to 5.1 min.", "Gaussian-process model of a hybrid's correction to the bands, 3 runs: 1 s each on 4 vCPUs (AMD EPYC), summing to 3 s.", "HSE06+SOC single point with band energies, 4 runs (12 atoms, 18 k-points, light settings): from 2.6 min to 3.4 min (both of those: bands at 6 k-points) on 32 vCPUs (AMD EPYC), summing to 12 min.", "BoltzTraP2, band interpolation and Boltzmann transport (12 atoms, 18 bands, 206 irreducible k-points): 15 s on 4 vCPUs (AMD EPYC).", "BoltzTraP2, band interpolation and search for valleys (12 atoms, 18 bands, 206 irreducible k-points): 10 s on 4 vCPUs (AMD EPYC).", "Together these used 8.1 vCPU-hours."]}}